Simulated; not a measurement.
{"formula": "ZrNi2Zn20", "space_group": "Fd-3m", "property": "Bader charges", "method": {"name": "r²SCAN, with Bader's analysis of the density", "program": "our DFT code", "known_error": "In our tests on over 100 crystals, our DFT code's and VASP's mean charges of an element differed by 0.01 e in the median, and by about 0.3 e at most, in perchlorates, where our DFT code's match a calculation with all the electrons."}, "notes": ["Sites are numbered by element in the order of the structure's list, and are given only where an element's atoms differ by 0.05 e or more.", "A Bader charge is not an oxidation state: in a salt it's usually smaller, and in an alloy it also counts how the atoms share the space.", "Our own script averages the atoms' charges, and gives any maximum of the density on a bond between two like atoms of a non-metal or metalloid to those atoms.", "Electrons between the atoms, as in an electride, count as an atom's unless the density has a maximum there."], "structure": {"origin_choice": 2, "cell": {"a": 13.714}, "sites": [["Zr", "8a", 0.125, 0.125, 0.125], ["Ni", "16d", 0.5, 0.5, 0.5], ["Zn", "16c", 0, 0, 0], ["Zn", "48f", 0.4881, 0.125, 0.125], ["Zn", "96g", 0.0601, 0.0601, 0.3235]], "relaxed_in": "r²SCAN", "starting_structure": "a calculated one from the Materials Project"}, "values": {"mean_charges_e": {"Zr": 1.39, "Ni": -0.46, "Zn": -0.02}, "charges_of_unlike_sites_e": {"Zn1": -0.08, "Zn2": 0.04, "Zn3": -0.05}, "mean_basin_volumes_Å3": {"Zr": 15.3, "Ni": 12.6, "Zn": 14.1}}, "ground_state": {"method": "r²SCAN", "program": "our DFT code", "energy_above_hull_meV_per_atom": 0, "magnetic_order": "none"}, "run_times": {"this_property": ["Our DFT code, r²SCAN single point with Bader charges (46 atoms, 5×5×5 k-mesh): 44 s on 16 vCPUs (AMD EPYC)."]}}